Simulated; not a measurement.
{"formula": "CuAlBrCl3", "space_group": "P1", "property": "effective masses", "method": {"name": "r²SCAN+rVV10 without spin–orbit coupling or phonons, as the bare bands' conductivity masses, averaged over each edge's carriers at 300 K", "program": "The DFT code and BoltzTraP2 26.3.1", "known_error": "We have no test on bands as narrow as its holes', whose masses depend strongly on the functional, and whose real carriers often hop as small polarons, while in our tests the electrons' masses of 12 semiconductors were 8% off HSE06's."}, "notes": ["A carrier's mass is the harmonic mean over directions.", "The distance to the next band is the least at one k-point, among the states within 0.1 eV of the edge.", "Coordinates of k are in the reciprocal axes of the conventional cell.", "The remaining notes are on the crystal's structure and ground state.", "r²SCAN binds monovalent Cu in halides too weakly against divalent Cu and the metal, by 0.3 to 0.5 eV for each Cu atom in our tests against measurement. So it makes the real CuCl, CuBr and CuI unstable, and halides with less Cu too stable.", "r²SCAN+rVV10 puts Cu's and Ag's filled d levels too high, so such a compound's gap is typically 1 to 2 eV too narrow, and can close."], "structure": {"cell": {"a": 5.365, "b": 5.383, "c": 6.292, "alpha": 65.98, "beta": 65.29, "gamma": 90.62}, "sites": [["Cu", "1a", 0, 0, 0], ["Al", "1a", 0.7465, 0.2343, 0.5086], ["Br", "1a", 0.1337, 0.6011, 0.2567], ["Cl", "1a", 0.3998, 0.3553, 0.7489], ["Cl", "1a", 0.6296, 0.1254, 0.2636], ["Cl", "1a", 0.8573, 0.882, 0.747]], "relaxed_in": "r²SCAN+rVV10", "starting_structure": "a calculated one from the Open Quantum Materials Database"}, "values": {"electron_mass_mₑ": 0.41, "electron_masses_by_direction_mₑ": {"at 10° from [11−1]": 0.39, "at 13° from [101]": 0.41, "at 17° from [1−1−1]": 0.42}, "electron_density_of_states_mass_mₑ": 0.4, "effective_density_of_conduction_states_at_300_K_per_cm3": 6.4e+18, "conduction_bottom_at": "Γ", "distance_to_the_next_conduction_band_eV": 1.23, "hole_mass_mₑ": 13, "hole_masses_by_direction_mₑ": {"at 11° from [1−10]": 7.2, "at 17° from [110]": 16, "at 13° from the normal to the ab plane": 41}, "hole_density_of_states_mass_mₑ": 12, "effective_density_of_valence_states_at_300_K_per_cm3": 1e+21, "valence_top_at": "zone-boundary point k = (0.5, 0.5, 0.5)", "distance_to_the_next_valence_band_eV": 0.01}, "ground_state": {"method": "r²SCAN+rVV10", "program": "dft", "energy_above_hull_meV_per_atom": 37, "magnetic_order": "none"}, "run_times": {"this_property": ["r²SCAN+rVV10 single point with band energies, 5 runs (6 atoms, 72 k-points): from 7 s (bands at 197 k-points) to 15 s (bands at 320 k-points) on 16 vCPUs (Intel Xeon), summing to 54 s.", "BoltzTraP2, band interpolation and Boltzmann transport (6 atoms, 5 bands, 687 irreducible k-points): 14 s on 4 vCPUs (Intel Xeon).", "Together these used 15 vCPU-minutes."]}}